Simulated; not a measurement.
{"formula": "SrMgF4", "space_group": "P2_1", "property": "a calculation that gave no result", "of": "a U for most anions' p and metals' d shells, and the gap", "method": {"name": "ACBN0, starting from the crystal as relaxed in r²SCAN", "program": "Octopus 16.4", "in_general": "ACBN0 gives most anions' p shells and most metals' filled or filling d shells a U, from their Hartree–Fock energy, self-consistently in PBEsol without spin–orbit coupling. Its orbitals aren't orthogonalised, which can change gaps by 1 eV. A magnet starts from its ground state's order, and its orbitals' states aren't searched. On 67 crystals, four magnetic, our tests missed measured gaps by 0.5 eV on average, and by up to 2.4. Our own scripts read the gaps from them."}, "notes": ["Its times may leave out other runs that it had begun."], "structure": {"cell": {"a": 7.473, "b": 16.888, "c": 7.801, "beta": 105}, "sites": [["Sr", "2a", 0.1576, 0, 0.1632], ["Sr", "2a", 0.1521, 0.67, 0.6604], ["Sr", "2a", 0.1681, 0.3349, 0.6652], ["Sr", "2a", 0.1821, 0.6799, 0.1679], ["Sr", "2a", 0.2151, 0.0187, 0.683], ["Sr", "2a", 0.2318, 0.3542, 0.1828], ["Mg", "2a", 0.3263, 0.8596, 0.4563], ["Mg", "2a", 0.3262, 0.8571, 0.9559], ["Mg", "2a", 0.3319, 0.1936, 0.9598], ["Mg", "2a", 0.3387, 0.1927, 0.4557], ["Mg", "2a", 0.3383, 0.5245, 0.4621], ["Mg", "2a", 0.3428, 0.5251, 0.9584], ["F", "2a", 0.0892, 0.9198, 0.8712], ["F", "2a", 0.0958, 0.5839, 0.3864], ["F", "2a", 0.0984, 0.9248, 0.4287], ["F", "2a", 0.1006, 0.2591, 0.9276], ["F", "2a", 0.113, 0.2598, 0.3744], ["F", "2a", 0.1118, 0.5888, 0.9134], ["F", "2a", 0.16, 0.7656, 0.4276], ["F", "2a", 0.171, 0.1002, 0.4007], ["F", "2a", 0.172, 0.4334, 0.9029], ["F", "2a", 0.177, 0.0989, 0.9388], ["F", "2a", 0.2124, 0.4256, 0.446], ["F", "2a", 0.2091, 0.756, 0.9098], ["F", "2a", 0.275, 0.1906, 0.6921], ["F", "2a", 0.2763, 0.859, 0.1942], ["F", "2a", 0.3372, 0.5467, 0.7099], ["F", "2a", 0.3495, 0.507, 0.2118], ["F", "2a", 0.3821, 0.8705, 0.7192], ["F", "2a", 0.3841, 0.2072, 0.2193], ["F", "2a", 0.4206, 0.9723, 0.4557], ["F", "2a", 0.4237, 0.9681, 0.0051], ["F", "2a", 0.4312, 0.3054, 0.9497], ["F", "2a", 0.4344, 0.634, 0.4464], ["F", "2a", 0.4515, 0.2982, 0.5249], ["F", "2a", 0.4521, 0.63, 0.0381]], "relaxed_in": "r²SCAN", "starting_structure": "a measured one from the Crystallography Open Database"}, "notes_on_the_results": {"notes": ["The calculation was stopped at our limit on time or memory, which doesn't show that ACBN0 fails here."]}, "run_times": {"this_calculation": ["Octopus, PBEsol ACBN0 self-consistent DFT+U ground state, unfinished (72 atoms, 2×2×2 k-mesh, 44×46×100 real-space grid): 32 min on 60 vCPUs (Intel Xeon)."]}}